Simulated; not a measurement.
{"formula": "Na2S2O5", "space_group": "P2_1/c", "property": "effective masses", "method": {"name": "r²SCAN without spin–orbit coupling or phonons, as the bare bands' conductivity masses, averaged over each edge's carriers at 300 K", "program": "The DFT code and BoltzTraP2 26.3.1", "known_error": "We have no test on bands as narrow as its holes', whose masses depend strongly on the functional, and whose real carriers often hop as small polarons, while in our tests the electrons' masses of 12 semiconductors were 8% off HSE06's."}, "notes": ["A carrier's mass is the harmonic mean over directions.", "The distance to the next band is the least at one k-point, among the states within 0.1 eV of the edge.", "A density-of-states mass gives the effective density of states at 300 K, and can lie under the conductivity mass where a band isn't parabolic.", "Values are capped at 50 mₑ. A heavier mass is only rough, and the interpolation's noise can make it far too light.", "Coordinates of k are in the reciprocal axes of the conventional cell.", "The remaining notes are on the crystal's structure and ground state.", "The gap in r²SCAN is typically 20 to 30% too narrow, by our tests."], "structure": {"cell": {"a": 9.131, "b": 5.44, "c": 22.741, "beta": 108.5}, "sites": [["Na", "4e", 0.0784, 0.2183, 0.0687], ["Na", "4e", 0.1566, 0.2317, 0.7331], ["Na", "4e", 0.3428, 0.8239, 0.0159], ["Na", "4e", 0.4163, 0.7363, 0.6855], ["S", "4e", 0.025, 0.7256, 0.1505], ["S", "4e", 0.1797, 0.1957, 0.4378], ["S", "4e", 0.3248, 0.738, 0.8111], ["S", "4e", 0.4664, 0.2228, 0.6022], ["O", "4e", 0.0206, 0.1358, 0.2968], ["O", "4e", 0.0651, 0.5118, 0.6551], ["O", "4e", 0.1328, 0.1079, 0.9749], ["O", "4e", 0.1483, 0.5698, 0.141], ["O", "4e", 0.1491, 0.553, 0.9592], ["O", "4e", 0.3484, 0.1166, 0.1143], ["O", "4e", 0.3578, 0.5213, 0.2857], ["O", "4e", 0.3646, 0.5313, 0.775], ["O", "4e", 0.4207, 0.5371, 0.0947], ["O", "4e", 0.4875, 0.6816, 0.4499]], "relaxed_in": "r²SCAN", "starting_structure": "a measured one from the Crystallography Open Database"}, "values": {"electron_mass_mₑ": 2.6, "electron_masses_by_direction_mₑ": {"at 7° from the normal to the bc plane": 1.8, "along b": 2.4, "at 7° from c": 6.5}, "electron_density_of_states_mass_mₑ": 2.8, "effective_density_of_conduction_states_at_300_K_per_cm3": 1.2e+20, "conduction_bottom_at": "Γ", "distance_to_the_next_conduction_band_eV": 0.0, "hole_mass_mₑ": 47, "hole_masses_by_direction_mₑ": {"along b": 32, "at 4° from [10−1]": 37, "at 23° from the normal to the bc plane": "over 50"}, "hole_density_of_states_mass_mₑ": 22, "effective_density_of_valence_states_at_300_K_per_cm3": 2.6e+21, "valence_top_at": "near k = (0.24, 0.25, −0.35)", "distance_to_the_next_valence_band_eV": 0.0}, "ground_state": {"method": "r²SCAN", "program": "dft", "energy_above_hull_meV_per_atom": 97, "magnetic_order": "none"}, "notes_on_the_results": {"notes": ["The valence band comes within 0.02 eV of its top at Γ too.", "Holes, whose edge lies at a point near k = (0.24, 0.25, −0.35): 31.8 mₑ along b, 36.8 at 4° from [10−1] and 180 at 23° from the normal to the bc plane, with a harmonic mean of 46.8. Their band comes within 0.02 eV of that edge at Γ, where the gap counts as direct. Their density-of-states mass, with all bands and valleys, is 22.3 mₑ. At the edge's own wavevector, the next band lies 0.02 eV lower. Among the states within 0.1 eV of the edge, that vertical distance falls to zero."]}, "run_times": {"this_property": ["r²SCAN single point with band energies, 6 runs (72 atoms, 15 k-points): from 16 s (bands at 1 k-point) to 6.5 min (bands at 320 k-points) on 16 vCPUs (Intel Xeon), summing to 18 min.", "BoltzTraP2, band interpolation and Boltzmann transport (72 atoms, 16 bands, 324 irreducible k-points): 5 s on 4 vCPUs (AMD EPYC).", "Together these used 4.8 vCPU-hours."]}}